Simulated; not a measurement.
{"formula": "Y2AsP", "space_group": "P4/mmm", "property": "plasma frequency and Fermi velocity", "method": {"name": "r²SCAN", "program": "The DFT code and BoltzTraP2 26.3.1", "known_error": "In our tests on 28 metals, its plasma frequencies missed the measured ones by 13% in the median and were mostly too high, most of all in the magnets Fe and FeSn, at 1.7 and 2.6 times the measured."}, "notes": ["The sums over the Fermi surface are at 300 K, without spin–orbit coupling. The plasma frequency is Drude's, unscreened. All electrons are taken to have one mean free path λ, which isn't calculated. Correlations that make electrons heavier are left out."], "caution": "Some of these results are doubtful; see the notes after them.", "structure": {"cell": {"a": 4.069, "c": 5.755}, "sites": [["Y", "1a", 0, 0, 0], ["Y", "1d", 0.5, 0.5, 0.5], ["As", "1b", 0, 0, 0.5], ["P", "1c", 0.5, 0.5, 0]], "relaxed_in": "r²SCAN", "starting_structure": "a calculated one from the Alexandria database"}, "values": {"plasma_frequency_eV": 1.49, "rms_fermi_velocity_1e5_m_per_s": 5.3, "resistivity_times_mean_free_path_1e-16_ohm_m2": 123, "lowest_plasma_frequency_eV": 1.41, "highest_plasma_frequency_eV": 1.64, "resistivity_times_mean_free_path_along_best_axis_1e-16_ohm_m2": 104, "resistivity_times_mean_free_path_along_worst_axis_1e-16_ohm_m2": 134}, "ground_state": {"method": "r²SCAN", "program": "dft", "energy_above_hull_meV_per_atom": 9, "magnetic_order": "none"}, "notes_on_the_results": {"notes": ["The plasma frequency is 1.41 eV in the ab plane and 1.64 along c, with a root mean square of 1.49. On their own k-mesh, these sums have 0.072 states per eV and atom at the Fermi level.", "The resistivity times λ is 134 × 10⁻¹⁶ Ω m² in the ab plane and 104 along c, with a harmonic mean of 123.", "A check of the slopes at some points suggests that the interpolation makes the plasma frequency about 4% too low.", "In this method it has few carriers, whose number rests on a slight overlap of the bands, so these figures are only rough."]}, "run_times": {"this_property": ["r²SCAN single point with band energies, 8 runs (4 atoms, 490 k-points): from 9 s (bands at 205 k-points) to 15 s (bands at 320 k-points) on 4 vCPUs (Intel Xeon), summing to 87 s.", "r²SCAN single point with band energies, 5 runs (4 atoms, 490 k-points): from 10 s (bands at 1,305 k-points) to 19 s (bands at 3,089 k-points) on 16 vCPUs (Intel Xeon), summing to 78 s.", "BoltzTraP2, band interpolation and Boltzmann transport, 4 runs (4 atoms, 5 bands): from 6 s (90 irreducible k-points) to 13 s (1,305 irreducible k-points) on 4 vCPUs (AMD EPYC), summing to 32 s.", "BoltzTraP2, band interpolation and Boltzmann transport, 2 runs (4 atoms, 5 bands): 2.2 min (3,468 irreducible k-points) and 12 min (9,265 irreducible k-points) on 32 vCPUs (AMD EPYC).", "Together these used 8.2 vCPU-hours."]}}